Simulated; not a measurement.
{"formula": "LiSrRhH6", "space_group": "F-43m", "property": "band gap", "method": {"name": "HSE06, without phonons or spin–orbit coupling, but for the values that name the coupling", "program": "our DFT code", "known_error": "In our tests on 13 compounds of Ru, Rh or Os without moments, to which it gave under 2.3 eV, HSE06's gap was always wider than the measured one, by 0.35 eV on average."}, "notes": ["If this gap lies between the filled and the empty d levels of Rh, excitations within that shell can absorb light far below it.", "The change that spin–orbit coupling makes to the gap is from HSE06 made self-consistent with it."], "structure": {"cell": {"a": 7.294}, "sites": [["Li", "4a", 0, 0, 0], ["Sr", "4b", 0.5, 0.5, 0.5], ["Rh", "4c", 0.25, 0.25, 0.25], ["H", "24g", 0.0233, 0.25, 0.25]], "relaxed_in": "r²SCAN", "starting_structure": "a calculated one, made by putting other elements into a structure from the Materials Project or the Crystallography Open Database and relaxing it with the learned potential PET-OMat"}, "values": {"band_gap_eV": 4.28, "gap_type": "indirect", "valence_top_at": "L", "conduction_bottom_at": "X", "least_direct_gap_eV": 4.63, "least_direct_gap_at": "X", "band_gap_with_spin_orbit_eV": 4.21, "least_direct_gap_with_spin_orbit_eV": 4.57}, "ground_state": {"method": "r²SCAN", "program": "our DFT code", "energy_above_hull_meV_per_atom": 0, "band_gap_eV": 3.51, "magnetic_order": "none"}, "repeats": [{"of": "relaxation and ground state", "report": ["VASP relaxed LiSrRhH₆ again in r²SCAN, from our DFT code's structure but with its own starting spins, with VASP's own PAW files and energies of the elements. Our DFT code's values are in brackets.", "It has space group F-43m, with a = 7.293 Å (7.294 Å), and no atom shifted by more than 0.002 Å within the cell.", "Formation energy: −0.563 eV per atom (−0.560).", "Volume: 10.77 Å³ per atom (10.78).", "Gap in HSE06: 4.26 eV (4.28).", "Gap in r²SCAN: 3.50 eV (3.51).", "For the gap, VASP ran HSE06 on a coarse k-mesh. Its gap is corrected by the change in our DFT code's from that mesh to the ground state's, which is under 0.01 eV."], "run_times": {"this_calculation": ["The learned potential PET-OMat, finite-difference Hessian to precondition DFT's relaxation (9 atoms): 11 s on 4 vCPUs (AMD EPYC).", "Our DFT code, HSE06 single point with band energies (9 atoms, 3×3×3 k-mesh, bands at 2 k-points): 5 s on 16 vCPUs (AMD EPYC)."]}}, {"of": "HSE06 with spin–orbit coupling", "report": ["VASP repeated HSE06 on the ground state's structure, at the same band edges and without spin–orbit coupling, and found a gap of 4.27 eV. It ran on a coarse k-mesh. Its gap is corrected by the change in our DFT code's from that mesh to a finer one, which is under 0.01 eV and is included in that figure. In VASP's own runs at those band edges, the coupling moves the gap by −0.07 eV, to 4.20 eV."], "run_times": {"this_calculation": ["Our DFT code, HSE06 single point with band energies (9 atoms, 3×3×3 k-mesh, bands at 2 k-points): 5 s on 16 vCPUs (AMD EPYC)."]}}], "run_times": {"this_property": ["Our DFT code, HSE06 single point with band energies (9 atoms, 4×4×4 k-mesh, bands at 1 k-point): 9 s on 16 vCPUs (AMD EPYC).", "Our DFT code, r²SCAN+SOC single point with band energies (9 atoms, 4×4×4 k-mesh, with a search for the band edges over many further k-points): 5 s on 16 vCPUs (AMD EPYC).", "Our DFT code, HSE06+SOC single point (9 atoms, 4×4×4 k-mesh): 21 s on 16 vCPUs (AMD EPYC).", "Together these used 9.3 vCPU-minutes."]}}